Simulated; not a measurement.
{"formula": "NiCo2Se4", "space_group": "C2/m", "property": "electric field gradients and quadrupole couplings", "method": {"name": "r²SCAN", "program": "our DFT code", "known_error": "In our tests on 74 crystals, none a known magnet or with a U, 83 quadrupole couplings lay typically 10% from the measured ones, but small ones can be far off, and in four salts with nearly degenerate d orbitals Fe's Mössbauer splittings were mostly 1.6 to 3 times too large."}, "notes": ["The gradients are for atoms at rest. Vzz is the tensor's principal value of largest size. A coupling is the size of eQVzz/h, for the isotope's tabulated quadrupole moment Q (Stone, IAEA, INDC(NDS)-0833, 2021). A site's number counts its element's sites in the structure's order.", "The gradient at Ni is less sure than the known error says. In our repeats of gradients over 0.3 × 10²¹ V/m² that passed our other checks, our DFT code's and VASP's sizes differed by over a quarter at 17 of 48 sites of Ni and 12 of 44 of Ir, against 4% of all others.", "The gradients are those of the magnetic state, whose order, uneven filling of the orbitals or slight distortion can give a site a gradient or an asymmetry that the structure's symmetry forbids. Where it makes a site's atoms differ, the largest is given. An NQR line leaves out the hyperfine field of that order, which would split it.", "The remaining notes are on the crystal's structure and ground state.", "A real form can lie above another if it is made at high pressure or temperature. DFT can also misrank two forms, as r²SCAN puts rutile above anatase, and hcp Co above bcc.", "Without a U, r²SCAN can turn an insulating sulfide or selenide with moments into a metal, as r²SCAN did GaV₄S₈ in our tests, though most such metals had no gap in HSE06 either.", "r²SCAN can give a metal moments that are too large, or that the real one lacks, and can choose the wrong order."], "caution": "Some of these results are doubtful; see the notes after them.", "structure": {"cell": {"a": 12.308, "b": 3.555, "c": 6.126, "beta": 119.36}, "sites": [["Ni", "2a", 0, 0, 0], ["Co", "4i", 0.2584, 0, 0.2726], ["Se", "4i", 0.1308, 0, 0.4615], ["Se", "4i", 0.364, 0, 0.0274]], "relaxed_in": "r²SCAN", "starting_structure": "a calculated one from the Materials Project"}, "values": {"sites": {"Ni": {"Vzz_1e21_V_per_m2": -2.24, "asymmetry": 0.43, "isotope": "61Ni", "quadrupole_coupling_size_MHz": 8.77, "highest_NQR_line_MHz": 4.52}, "Co": {"Vzz_1e21_V_per_m2": 1.35, "asymmetry": 0.55, "Vzz_axis": "at 53° to its shortest bond (to Se)", "isotope": "59Co", "quadrupole_coupling_size_MHz": 13.7, "highest_NQR_line_MHz": 2.85}, "Se1": {"Vzz_1e21_V_per_m2": 6.43, "asymmetry": 0.06}, "Se2": {"Vzz_1e21_V_per_m2": -6.72, "asymmetry": 0.3}}}, "ground_state": {"method": "r²SCAN", "program": "our DFT code", "energy_above_hull_meV_per_atom": 53, "magnetic_order": "antiferromagnetic"}, "notes_on_the_results": {"notes": ["By Löwdin's projections, Co's d orbitals hold 7.85 electrons, and dxy + dx²−y² − (dxz + dyz)/2 − dz² is 0.00, with z along the axis of Vzz. These counts move charge from anions to cations, so they compare only between sites with like neighbours, and to about 0.03 electron. A positive imbalance makes Vzz more positive, but uneven p orbitals, which aren't counted, often outweigh it.", "At Ni, Se1 and Se2, a coarser mesh of k-points may change the gradient by up to a quarter, or by 0.04 × 10²¹ V/m² where it is small.", "The remaining notes are on the crystal's structure and ground state.", "The crystal lies 53 meV per atom above another structure of this formula, one built by analogy with a form of NiCo₂S₄, in space group Fd-3m."]}, "run_times": {"this_property": ["Our DFT code, r²SCAN single point with electric field gradients, 2 runs (14 atoms, spin-polarised): 88 s (396 k-points) and 3.3 min (756 k-points) on 16 vCPUs (AMD EPYC).", "Our DFT code, r²SCAN single point (14 atoms, 384 k-points, spin-polarised): 1.9 min on 16 vCPUs (AMD EPYC).", "Together these used 1.8 vCPU-hours."]}}